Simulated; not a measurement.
{"formula": "NiPdPt4", "space_group": "P4/mmm", "property": "band gap", "method": {"name": "HSE06, without phonons or spin–orbit coupling", "program": "dft", "known_error": "In our tests HSE06 closed several narrow gaps, of up to 0.3 eV, and an optical one of 0.75 eV. A zero can also be false where the real crystal has a lower symmetry."}, "notes": ["The remaining notes are on the crystal's structure and ground state.", "r²SCAN can give a metal moments that are too large, or that the real one lacks, and can choose the wrong order."], "caution": "The crystal's structure or ground state is in some doubt; see the notes after the results.", "structure": {"cell": {"a": 2.748, "c": 11.539}, "sites": [["Ni", "1a", 0, 0, 0], ["Pd", "1d", 0.5, 0.5, 0.5], ["Pt", "2g", 0, 0, 0.3266], ["Pt", "2h", 0.5, 0.5, 0.1496]], "relaxed_in": "r²SCAN", "starting_structure": "a calculated one from the Alexandria database"}, "values": {"band_gap_eV": 0.0}, "ground_state": {"method": "r²SCAN", "program": "dft", "energy_above_hull_meV_per_atom": 13, "band_gap_eV": 0.0, "band_gap_with_spin_orbit_eV": 0.0, "magnetic_order": "ferromagnetic", "kind_of_order_is_decided_in_this_method": false}, "notes_on_the_results": {"notes": ["Neither spin has a gap at the Fermi level in HSE06.", "The remaining notes are on the crystal's structure and ground state.", "The magnetic order is undecided, since the lowest states are too close to rank with confidence."]}, "run_times": {"this_property": ["HSE06 single point with band energies (6 atoms, 200 k-points, bands at 10 k-points, spin-polarised): 35 s on 16 vCPUs (AMD EPYC).", "HSE06 single point (6 atoms, 200 k-points, spin-polarised): 35 s on 16 vCPUs (AMD EPYC).", "Together these used 19 vCPU-minutes."]}}